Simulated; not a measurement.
{"material": "amorphous SiO₂/largely crystalline HfO₂ with an oxide layer of 75% P and 25% Nd", "family": "dipole layers between amorphous silica and largely crystalline hafnia", "design": {"dopant": "P", "codopant": "Nd", "share": 25}, "added_cations_1e14_per_cm2": {"Nd": 1.81, "P": 5.44}, "method": "Learned potentials made this structure. NEP89 quenched the two films, and PET-MAD relaxed them, and then, with every mass set to 25 u, melted the middle of the stack at 5000 K, held it at 3200 K for 4.5 ps, cooled it to 1400 K in 9 ps and then to 100 K, and relaxed it. r²SCAN in our DFT code at 500 eV (PAW, Γ point, dipole correction) then relaxed it for up to 12 steps, towards 0.12 eV/Å. Atoms tagged 0 stayed where the potentials put them, and those tagged 2 moved as one body. The undoped stacks' and crystalline oxides' values were calculated beforehand in our DFT code, with the same PAW files. A threshold shift is the vacuum step of a blank, which is the same stack with a layer of HfO₂, less this stack's. The learned potential is poor for open 4f shells, so it melted La in place of Nd, and only the DFT relaxation tells the two apart. There Nd is trivalent, with its 4f electrons held in the core, so their levels are left out of the gap. In trials with P alone, no chain of bonds joined the silica to the hafnia in 3 of 16 cells. The shift of such a cell is that of two separate faces with the oxide between them, and not of a bonded gate stack.", "check_against_measurements": "This method missed its check: for six elements, differences between mean shifts were 0.32 V off, where 0.25 was allowed and predicting no change gives 0.44. That supports a large change's direction, and not its size. The other quantities are unchecked. No measured shift was compared for Nd. No measured shift was compared for P.", "limits": "There is no silicon channel, gate metal or fixed charge, and the layer was put at the interface by hand. The potentials have no explicit long-range electrostatics. PET-MAD's energies favour large dipoles more than r²SCAN's do, so it probably exaggerates differences between layers. The slab's free faces can set its gap. The melt's height is fixed by an assumed volume for each oxide, which the added thickness mostly repeats.", "note": "This is one small glass. Its step scatters from glass to glass by 0.6 to 1.2 V, depending on the layer, so only the mean of many is a prediction. A state's shares are as our DFT code divides it among the atoms, and another division would give other shares.", "caution": "Some of these results are doubtful; see the notes after them.", "zero_of_the_shifts": "The blank only adds HfO₂ to HfO₂, which should shift nothing, yet its vacuum step lies 0.26 ± 0.05 V from that of the stack with no layer, for an unknown cause. So the zero of these shifts is unsure by about that much, and those from the blank were mostly more negative than the measured ones.", "threshold_shift_of_all_cells_V": {"mean": -0.706, "standard_error": 0.099, "cells": 126, "mean_from_the_stack_with_no_layer": -0.432}, "r2SCAN": {"vacuum_step_hafnia_less_silica_eV": -1.182, "slab_gap_eV": 4.028, "highest_filled_state_shares": {"Si": 0.0, "O": 0.97, "Hf": 0.02, "P": 0.01, "Nd": 0.0}, "lowest_empty_state_shares": {"Si": 0.0, "O": 0.41, "Hf": 0.59, "P": 0.0, "Nd": 0.0}, "threshold_shift_V": -0.191, "largest_force_left_eV_per_angstrom": 0.105, "dopants": {"Nd": {"effective_coordination_number": 5.72, "oxygen_bond_angstrom": 2.394, "share_of_its_oxygens_on_Si": 0.17, "share_of_its_oxygens_on_Hf": 0.42}, "P": {"effective_coordination_number": 3.93, "oxygen_bond_angstrom": 1.536, "share_of_its_oxygens_on_Si": 0.09, "share_of_its_oxygens_on_Hf": 0.61}}, "Si_O_Si_bridges": 46, "oxygens_on_one_Si": 4, "O_O_bonds": 0}, "structure_from_the_learned_potentials": {"cell_angstrom": [10.5, 10.5, 30.0], "elements": "Si Si Si O Si O Si O O O O Si Si Si Si O O Si O Si Si O O Si O Si O O Si O O Si O Si O Si Si O Si Si Si O O O O O O O O Si O O O O Si O O O O O O O O O O O O O O O O O O Hf Hf O O O O O O O O O Hf O O O O O O O O Hf O O O Hf O Hf O O Hf O Hf Hf Hf O O O Hf O O Hf Hf O O Hf O O Hf Hf O O O Hf Hf O O Hf Hf O Hf O O O O Hf Hf O O Hf O O O P O O O Nd O O O Nd P P O O O O P O O O O O P P O O", "tags": "10111100011101110101110110100110100001000111000001010100100100000101011121111211211122212221211122121122112222222211222211212111121121211212122111111111111111111111111111", "positions_angstrom": [[3.506, 5.453, 11.294], [4.583, 10.281, 6.161], [4.741, 7.771, 10.678], [9.984, 0.581, 12.449], [6.724, 9.258, 12.348], [8.368, 4.125, 10.068], [7.96, 3.932, 8.547], [3.571, 0.845, 5.403], [2.392, 4.998, 7.665], [1.964, 2.127, 12.641], [5.68, 6.934, 9.656], [8.872, 6.981, 12.168], [2.43, 1.911, 5.92], [2.736, 1.38, 11.389], [4.3, 2.914, 10.466], [2.77, 0.466, 9.661], [4.439, 0.126, 7.764], [1.322, 3.668, 12.693], [9.932, 1.533, 7.419], [8.934, 3.993, 11.563], [8.74, 1.041, 11.55], [4.244, 6.782, 11.875], [4.771, 2.489, 8.942], [2.214, 9.534, 10.312], [4.698, 4.361, 10.974], [3.667, 1.329, 8.566], [2.988, 5.98, 9.844], [2.744, 3.464, 5.492], [8.448, 7.494, 6.718], [5.79, 9.516, 13.653], [3.403, 8.495, 10.068], [3.612, 7.319, 6.448], [2.398, 4.829, 12.298], [7.721, 10.218, 5.98], [0.664, 5.128, 5.799], [2.115, 6.365, 8.497], [6.062, 6.389, 8.187], [8.328, 2.565, 12.026], [2.249, 4.91, 6.04], [8.604, 1.15, 8.273], [9.87, 1.815, 5.816], [2.646, 2.748, 10.354], [0.791, 8.984, 9.762], [9.306, 7.469, 10.673], [9.361, 3.34, 5.478], [0.924, 1.578, 5.351], [7.606, 2.42, 8.088], [9.434, 7.773, 7.996], [8.337, 8.736, 5.677], [10.25, 7.725, 9.39], [4.711, 6.505, 7.326], [4.386, 8.889, 15.69], [7.852, 10.403, 7.592], [7.494, 0.078, 11.914], [9.651, 4.77, 6.222], [9.295, 4.494, 7.794], [0.661, 6.434, 9.152], [6.132, 10.405, 5.634], [3.072, 6.178, 5.392], [8.484, 5.408, 12.248], [4.128, 8.732, 5.862], [7.008, 7.414, 7.412], [8.808, 6.131, 5.887], [6.715, 4.896, 8.176], [2.352, 7.602, 7.458], [2.196, 10.311, 11.775], [8.712, 0.802, 5.236], [0.811, 6.176, 15.174], [2.51, 1.845, 7.547], [8.931, 0.962, 9.879], [7.677, 7.969, 12.613], [0.056, 3.882, 11.694], [8.525, 1.82, 24.69], [3.442, 6.727, 20.578], [8.544, 10.454, 20.514], [0.822, 3.551, 14.221], [4.79, 7.155, 19.194], [8.495, 3.571, 22.736], [9.667, 8.853, 21.154], [8.624, 1.885, 21.05], [0.84, 8.806, 24.764], [4.432, 5.12, 21.151], [9.85, 4.858, 17.898], [3.179, 1.396, 16.74], [4.649, 5.308, 23.22], [8.528, 8.812, 24.7], [8.492, 0.059, 22.744], [9.898, 5.694, 20.97], [5.769, 3.562, 22.924], [3.279, 1.813, 24.702], [8.498, 7.07, 22.735], [5.075, 2.387, 20.951], [0.525, 7.065, 22.935], [2.718, 10.472, 20.477], [4.033, 8.77, 21.108], [8.836, 4.093, 15.639], [3.28, 8.803, 24.69], [7.239, 7.061, 24.317], [2.122, 5.132, 19.92], [9.905, 5.316, 23.222], [6.83, 0.291, 19.539], [5.069, 4.192, 14.026], [7.233, 3.566, 24.316], [3.246, 7.042, 22.742], [8.156, 6.938, 20.756], [3.361, 3.434, 20.471], [9.905, 8.811, 23.233], [3.239, 0.065, 22.746], [3.24, 3.553, 22.737], [3.278, 5.299, 24.696], [9.905, 1.814, 23.229], [0.838, 1.814, 24.759], [0.835, 5.314, 24.754], [7.236, 0.063, 24.324], [0.192, 4.39, 15.934], [8.139, 1.81, 17.225], [0.517, 3.564, 22.938], [1.99, 0.06, 24.334], [6.089, 8.809, 24.748], [0.518, 0.061, 22.95], [0.267, 6.009, 19.258], [5.6, 9.15, 19.732], [6.084, 5.312, 24.746], [3.676, 3.169, 18.411], [8.525, 5.32, 24.687], [7.765, 4.294, 17.303], [4.976, 7.402, 17.061], [4.648, 5.798, 15.978], [0.579, 7.647, 17.739], [1.988, 7.056, 24.327], [8.148, 7.897, 17.128], [4.223, 0.136, 19.309], [4.648, 1.813, 23.226], [7.063, 8.648, 20.935], [6.086, 1.819, 24.749], [8.664, 9.826, 16.882], [7.019, 6.136, 17.271], [4.656, 8.807, 23.224], [7.069, 3.259, 20.9], [5.764, 0.063, 22.94], [6.36, 8.669, 17.958], [1.989, 3.56, 24.325], [5.771, 7.058, 22.926], [7.202, 5.238, 20.885], [8.913, 7.219, 18.928], [1.751, 8.367, 18.384], [6.644, 8.174, 15.577], [9.198, 7.353, 15.484], [1.743, 7.621, 19.809], [0.765, 0.523, 14.287], [3.468, 3.721, 15.917], [6.114, 0.229, 15.79], [10.357, 1.054, 16.369], [5.737, 1.465, 17.772], [9.207, 0.712, 17.331], [0.006, 7.4, 14.7], [2.217, 1.822, 20.678], [5.937, 3.664, 16.397], [5.654, 8.97, 11.191], [0.742, 8.711, 14.772], [4.883, 4.355, 15.465], [1.622, 9.818, 18.856], [1.458, 3.311, 17.184], [10.156, 7.174, 13.17], [4.388, 1.608, 11.486], [6.976, 3.355, 18.94], [2.897, 2.819, 17.095], [5.75, 9.397, 15.203], [3.026, 8.081, 17.628], [9.603, 0.485, 18.814]]}, "structure_after_r2SCAN": {"cell_angstrom": [10.5, 10.5, 30.0], "elements": "Si Si Si O Si O Si O O O O Si Si Si Si O O Si O Si Si O O Si O Si O O Si O O Si O Si O Si Si O Si Si Si O O O O O O O O Si O O O O Si O O O O O O O O O O O O O O O O O O Hf Hf O O O O O O O O O Hf O O O O O O O O Hf O O O Hf O Hf O O Hf O Hf Hf Hf O O O Hf O O Hf Hf O O Hf O O Hf Hf O O O Hf Hf O O Hf Hf O Hf O O O O Hf Hf O O Hf O O O P O O O Nd O O O Nd P P O O O O P O O O O O P P O O", "tags": "10111100011101110101110110100110100001000111000001010100100100000101011121111211211122212221211122121122112222222211222211212111121121211212122111111111111111111111111111", "positions_angstrom": [[3.545, 5.53, 11.29], [4.583, 10.281, 6.161], [4.718, 7.846, 10.607], [10.0, 0.727, 12.43], [6.644, 9.4, 12.198], [8.318, 4.195, 10.063], [7.96, 3.932, 8.547], [3.571, 0.845, 5.403], [2.392, 4.998, 7.665], [1.931, 2.246, 12.631], [5.668, 6.961, 9.637], [8.754, 7.106, 12.098], [2.43, 1.911, 5.92], [2.704, 1.456, 11.391], [4.272, 2.965, 10.446], [2.75, 0.503, 9.658], [4.439, 0.126, 7.764], [1.28, 3.796, 12.605], [9.932, 1.533, 7.419], [8.91, 4.091, 11.543], [8.761, 1.15, 11.522], [4.259, 6.884, 11.836], [4.771, 2.489, 8.942], [2.169, 9.592, 10.325], [4.698, 4.406, 10.941], [3.667, 1.329, 8.566], [3.026, 6.015, 9.819], [2.744, 3.464, 5.492], [8.448, 7.494, 6.718], [5.619, 9.872, 13.379], [3.335, 8.538, 10.056], [3.612, 7.319, 6.448], [2.378, 4.932, 12.244], [7.721, 10.218, 5.98], [0.664, 5.128, 5.799], [2.115, 6.365, 8.497], [6.062, 6.389, 8.187], [8.315, 2.66, 12.019], [2.249, 4.91, 6.04], [8.604, 1.15, 8.273], [9.87, 1.815, 5.816], [2.616, 2.801, 10.33], [0.743, 9.038, 9.778], [9.194, 7.524, 10.593], [9.361, 3.34, 5.478], [0.924, 1.578, 5.351], [7.606, 2.42, 8.088], [9.434, 7.773, 7.996], [8.337, 8.736, 5.677], [10.237, 7.757, 9.39], [4.711, 6.505, 7.326], [4.19, 9.372, 15.425], [7.852, 10.403, 7.592], [7.534, 0.148, 11.805], [9.651, 4.77, 6.222], [9.295, 4.494, 7.794], [0.676, 6.476, 9.19], [6.132, 10.405, 5.634], [3.072, 6.178, 5.392], [8.478, 5.511, 12.237], [4.128, 8.732, 5.862], [7.008, 7.414, 7.412], [8.808, 6.131, 5.887], [6.715, 4.896, 8.176], [2.352, 7.602, 7.458], [2.157, 10.4, 11.776], [8.712, 0.802, 5.236], [0.624, 6.501, 15.074], [2.51, 1.845, 7.547], [8.978, 1.038, 9.864], [7.513, 8.057, 12.526], [0.037, 3.974, 11.577], [8.243, 2.513, 24.355], [3.193, 7.406, 20.244], [8.298, 11.137, 20.197], [0.702, 3.748, 14.107], [4.648, 7.777, 18.947], [8.213, 4.263, 22.401], [9.414, 9.54, 20.815], [8.399, 2.569, 20.723], [0.558, 9.499, 24.429], [4.163, 5.8, 20.827], [9.609, 5.362, 17.627], [3.008, 1.931, 16.463], [4.367, 6.001, 22.885], [8.246, 9.505, 24.365], [8.21, 0.752, 22.409], [9.651, 6.356, 20.65], [5.487, 4.254, 22.589], [2.997, 2.505, 24.367], [8.216, 7.763, 22.4], [4.827, 3.057, 20.64], [0.243, 7.757, 22.6], [2.509, 11.141, 20.097], [3.78, 9.463, 20.753], [8.606, 4.61, 15.348], [2.998, 9.496, 24.355], [6.957, 7.754, 23.981], [1.911, 5.783, 19.535], [9.623, 6.009, 22.886], [6.603, 0.953, 19.192], [4.886, 4.869, 13.758], [6.951, 4.258, 23.981], [2.964, 7.734, 22.407], [7.91, 7.602, 20.424], [3.135, 4.098, 20.119], [9.623, 9.504, 22.898], [2.957, 0.758, 22.41], [2.958, 4.245, 22.401], [2.996, 5.992, 24.361], [9.623, 2.506, 22.893], [0.556, 2.507, 24.424], [0.553, 6.007, 24.419], [6.954, 0.756, 23.989], [-0.031, 4.697, 15.715], [7.868, 2.355, 16.88], [0.235, 4.256, 22.603], [1.708, 0.752, 23.999], [5.807, 9.502, 24.413], [0.236, 0.754, 22.615], [0.023, 6.598, 18.926], [5.388, 9.818, 19.405], [5.802, 6.005, 24.41], [3.605, 3.751, 18.073], [8.243, 6.013, 24.352], [7.536, 4.884, 16.999], [4.823, 7.929, 16.836], [4.37, 6.319, 15.81], [0.379, 8.243, 17.416], [1.706, 7.748, 23.992], [7.973, 8.493, 16.826], [4.025, 0.817, 18.951], [4.366, 2.506, 22.891], [6.827, 9.324, 20.622], [5.804, 2.511, 24.414], [8.552, 10.405, 16.527], [6.795, 6.724, 16.993], [4.374, 9.5, 22.888], [6.818, 3.928, 20.58], [5.482, 0.755, 22.605], [6.199, 9.27, 17.68], [1.707, 4.252, 23.99], [5.489, 7.751, 22.59], [6.943, 5.908, 20.53], [8.712, 7.812, 18.605], [1.531, 8.959, 18.097], [6.469, 8.697, 15.33], [9.056, 7.833, 15.261], [1.443, 8.275, 19.547], [0.724, 0.824, 14.261], [3.262, 4.21, 15.575], [5.874, 0.748, 15.466], [10.154, 1.755, 16.095], [5.536, 2.073, 17.423], [8.988, 1.319, 17.009], [-0.104, 7.751, 14.536], [1.997, 2.49, 20.306], [5.719, 4.213, 16.09], [5.628, 9.099, 10.997], [0.693, 9.027, 14.574], [4.653, 4.929, 15.195], [1.43, 10.438, 18.476], [1.327, 3.835, 17.042], [10.066, 7.45, 13.025], [4.352, 1.688, 11.504], [6.737, 3.938, 18.618], [2.751, 3.36, 16.819], [5.547, 9.891, 14.93], [2.842, 8.609, 17.426], [9.373, 1.124, 18.492]]}, "notes_on_the_results": {"known_limit": "Where our DFT code holds a lanthanide's 4f shell in the core, it uses pslibrary's PAW files with an added f projector. That projector was set by agreement with VASP, so a repeat in VASP isn't wholly independent. "}, "run_times": ["melt and quench of 2 cells with the learned potential PET-MAD, 64 runs (170 atoms): 2,519 to 5,143 s each on 4 vCPUs (AMD EPYC, Intel Xeon).", "r²SCAN relaxation in our DFT code, 127 runs (170 atoms): 147 to 1,183 s each on 16 vCPUs (AMD EPYC, Intel Xeon).", "HSE06 single point in our DFT code, 4 runs (170 atoms): 701 to 963 s each on 16 vCPUs (Intel Xeon).", "r²SCAN relaxation in our DFT code (170 atoms): 905 s on 16 vCPUs (Intel Xeon)."]}